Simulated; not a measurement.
{"step": "HCHO* → HCO* + H*", "face": "θ-CuAl₂(001)", "about": "Part of a network of reactions for the thermal atomic layer deposition of CuAl2 on itself. The slab was cut from the crystal at rev-vdW-DF2's lattice (a = 6.044, c = 4.870 Å), and is 7.1 Å thick, with its lowest 55% of atoms held and Al outermost. In rev-vdW-DF2 it had the lowest surface energy of 29 endings of 9 low-index faces that aren't polar, each in its smallest cell, at chemical potentials midway between those of the film's equilibria with its two neighbouring solids. In rev-vdW-DF2's tests of this slab with Cl, CO and an adatom, a finer k-mesh than the energies' moved an energy of adsorption by up to 0.07 eV (5.8%), a wider cell (where the site was the same) by 0.02 eV (1.8%), and more held layers by 0.10 eV (8.0%), where the percentages are of those energies' mean size. The film is taken to be this form of the crystal, though it may grow in another, or be amorphous.", "method": "Plane-wave PAW DFT in our DFT code. rev-vdW-DF2 made the structures and vibrations, from starts that learned potentials proposed, and r²SCAN+rVV10, optB88-vdW and RPBE are single points on those structures. optB88-vdW is close kin to rev-vdW-DF2, so their agreement shows little, and RPBE has no dispersion, so it binds large fragments too weakly. A star marks what is adsorbed. Each fragment is alone in its cell on a clean face, where a film that grows is crowded and rough. Energies are electronic, with no zero-point energy unless they say so. The slab is Al64Cu24, with its lowest 48 atoms held, in a cell of 1.46 nm² by 22.5 Å, with a dipole correction. Its k-mesh is 3×3 for structures and 3×3 for energies, which are extrapolated from a Gaussian smearing of 0.2 eV. Each energy had a search for lower electronic states. rev-vdW-DF2's also tested for a magnet, and the other methods have spin only where it found one. Wavenumbers are with the slab held still, so by the reduced mass the stretch of a bond to one of its atoms is too low, by up to about half where that atom is much the lighter. Reactants and products are each at their lowest found, and apart, from runs that aren't among those timed here. Free molecules and solids were relaxed in rev-vdW-DF2 too, in cells and meshes of their own, and each method has one cutoff for them and the slab. Atoms count as bonded within 1.22 times the sum of their covalent radii plus 0.1 Å, and hollows of different stacking aren't told apart.", "search": "The learned potential PET-MAD began 18 scans and 40 guesses with the bonds half made, and refined the lowest, which it also tried at 24 other places. Another learned potential climbed from 32 copies of the lowest tops. DFT tried 4 of the lowest paths, and a lower one may exist. Moves between sites and conformers are taken to be faster than the step. One calculator jumped between all these structures, which is the likely cause of any warning on its trajectory's energy.", "known_errors": ["Against 15 barriers of small molecules on Ru, Rh, Ir and NiAl, derived from measurements (three are those of functionals that match molecular beams, one of them RPBE), the mean absolute error was 0.41 eV (46% of the mean size) in rev-vdW-DF2, 0.50 (55%) in r²SCAN+rVV10, 0.35 (39%) in optB88-vdW and 0.16 (18%) in RPBE. On average rev-vdW-DF2 put the 7 from the gas 0.56 eV (77%) too low, the 5 splittings on the surface 0.29 eV (31%) too low and the 3 recombinations 0.28 eV (22%) too high. In rev-vdW-DF2, 29 differences between them of over 0.2 eV (0.87 on average) were 58% off, and 86% had the right sign. So rev-vdW-DF2 missed our pass mark (0.2 eV and 25%, with differences under 50% off and 85% right in sign). RPBE met it. Trends between faces are barely tested. No measured case had a halogen, a precursor or a large ligand, or was on Mo or a silicide.", "A random 162 steps were searched again on PET-MAD alone, about three times as hard and from another seed. In rev-vdW-DF2 its top was over 0.1 eV lower (about 14% of a typical barrier) in 24, and that much higher in 11. Only 10 of the lower ones were converged saddles that lead to the products, and those were at most 0.5 eV lower.", "As a test of the program alone, VASP made r²SCAN+rVV10 single points on the same structures for 1099 steps of smaller fragments without spin. Its barriers differed from our DFT code's by a mean 0.004 eV (0.6% of their mean size), and by at most 0.03."], "outcome": "The top is a saddle that was converged on DFT's forces, with a negative curvature along its mode. DFT relaxations from its two sides gave the structures before and after it. Those could stop at 0.05 eV/Å, so either may be a shelf and no true minimum.", "top_above_the_reactants_eV": {"rev-vdW-DF2": 1.53, "r²SCAN+rVV10": 1.66, "optB88-vdW": 1.53, "RPBE": 1.45, "range": "0.21 eV, 14% of their mean size (0.13 eV without RPBE)"}, "top_above_the_free_molecule_eV": {"rev-vdW-DF2": -1.01, "r²SCAN+rVV10": -1.18, "optB88-vdW": -1.09, "RPBE": -0.44, "range": "0.74 eV, 80% of their mean size (0.17 eV without RPBE)", "signs": "agree"}, "reaction_energy_eV": {"rev-vdW-DF2": 0.67, "r²SCAN+rVV10": 0.86, "optB88-vdW": 0.61, "RPBE": 0.61, "range": "0.25 eV, 36% of their mean size (0.25 eV without RPBE)", "signs": "agree"}, "rates": {"about": "By transition-state theory, at kT/h over the highest in free energy of the top and the two sides, with no tunnelling, diffusion or count of equivalent paths. Where two fragments meet, a constant is per site, and is to be multiplied by both coverages. The adsorbate's atoms vibrate harmonically on a rigid slab, with imaginary modes and those under 50 cm⁻¹ raised to that, which understates the entropy of what is loosely bound.", "°C": [200, 300, 400], "forward": {"rev-vdW-DF2_zero_point_change_to_the_top_eV": -0.18, "rev-vdW-DF2_prefactor_over_the_top_at_300_°C_per_s": "2.4e+13", "log10_rate_constant_per_s": {"rev-vdW-DF2": [-1.1, 1.5, 3.3], "r²SCAN+rVV10": [-2.5, 0.3, 2.3], "optB88-vdW": [-1.2, 1.5, 3.3], "RPBE": [-0.3, 2.2, 3.9], "range": [2.2, 1.9, 1.6], "range_without_RPBE": [1.4, 1.2, 1.0]}}, "backward": {"rev-vdW-DF2_zero_point_change_to_the_top_eV": -0.02, "rev-vdW-DF2_prefactor_over_the_top_at_300_°C_per_s": "1.5e+13", "log10_rate_constant_per_s": {"rev-vdW-DF2": [4.2, 5.8, 6.9], "r²SCAN+rVV10": [4.8, 6.3, 7.4], "optB88-vdW": [3.5, 5.3, 6.5], "RPBE": [4.3, 5.9, 7.0], "range": [1.3, 1.0, 0.9], "range_without_RPBE": [1.3, 1.0, 0.9]}}, "from_the_gas": {"about": "Of an ideal gas that is trapped at every collision, and then either leaves or takes this step, on 15 sites a nm².", "collisions_per_site_and_s_at_10_Pa": [15000.0, 13000.0, 12000.0], "log10_chance_per_collision": {"rev-vdW-DF2": [0.0, 0.0, 0.0], "r²SCAN+rVV10": [0.0, 0.0, 0.0], "optB88-vdW": [0.0, 0.0, 0.0], "RPBE": [0.0, -0.1, -0.3], "range": [0.0, 0.1, 0.3], "range_without_RPBE": [0.0, 0.0, 0.0]}}}, "in_rev-vdW-DF2": {"apart": {"HCHO*": "C to 1 Al; O to 2 Al", "HCO*": "C to 2 Al; O to 1 Al", "H*": "H to 1 Al"}, "along_the_path": {"before": {"eV_against_the_top_on_the_structures_mesh": -0.81, "parting_C1–H2_Å": 1.1, "bonded": "C to 1 Al; O to 1 Al"}, "top": {"eV_against_the_top_on_the_structures_mesh": 0.0, "parting_C1–H2_Å": 2.08, "bonded": "C to 1 Al; H to 1 Al; O to 1 Al"}, "after": {"eV_against_the_top_on_the_structures_mesh": -0.49, "parting_C1–H2_Å": 3.27, "bonded": "C to 2 Al; H to 2 Al; O to 1 Al"}}, "at_the_top": {"bonds_to_the_slab_Å": {"C1–Al(s)": [2.03], "H2–Al(s)": [1.63], "O4–Al(s)": [1.86]}, "own_bonds_Å": {"C1–H3": 1.11, "C1–O4": 1.29}, "bader_charge_e": -1.77, "bader_charges_e": {"C1": 0.1, "H2": -0.62, "H3": 0.05, "O4": -1.3}, "work_function_eV": {"clean": 4.06, "with_it": 4.14}, "largest_move_of_a_slab_atom_Å": 0.41, "wavenumbers_cm-1": "378i 112 250 267 361 483 557 757 1252 1278 1650 2902", "structure_Å": "C1 0.00 0.00 1.73; H2 -0.74 1.95 1.75; H3 0.37 0.39 2.70; O4 -1.11 -0.67 1.82; Al(s) 1.09 -0.13 0.02; Al(s) -1.07 2.12 0.16; Al(s) -1.94 -1.19 0.24"}}, "notes": ["No barrier was sought between the gas and its adsorbed state."], "run_times": ["a search for a fragment's poses with the learned potential PET-MAD (92 atoms): 162 s on 16 vCPUs (AMD EPYC).", "a search for a step's saddles with the learned potential PET-MAD (92 atoms): 1,106 s on 16 vCPUs (AMD EPYC).", "rev-vdW-DF2 search for a saddle and its ends in our DFT code, with the learned potential PET-MAD choosing the steps, 2 runs (92 atoms): 720 to 1,003 s each on 16 vCPUs (AMD EPYC).", "rev-vdW-DF2 relaxation of a slab in our DFT code (88 atoms): 45 s on 16 vCPUs (AMD EPYC).", "rev-vdW-DF2 single point on a slab in our DFT code, with a search for lower electronic states, 3 runs (88 to 92 atoms): 23 to 270 s each on 16 vCPUs (AMD EPYC).", "r²SCAN+rVV10 single point on a slab in our DFT code, with a search for lower electronic states, 2 runs (88 to 92 atoms): 96 to 114 s each on 16 vCPUs (AMD EPYC).", "optB88-vdW single point on a slab in our DFT code, with a search for lower electronic states, 2 runs (88 to 92 atoms): 29 to 54 s each on 16 vCPUs (AMD EPYC).", "RPBE single point on a slab in our DFT code, with a search for lower electronic states, 2 runs (88 to 92 atoms): 26 to 28 s each on 16 vCPUs (AMD EPYC).", "searches for saddles and their ends with a learned potential, and not DFT (92 atoms): 29 s on one shared H100.", "rev-vdW-DF2 force constants of an adsorbate by finite differences in our DFT code (92 atoms): 442 s on 16 vCPUs (AMD EPYC)."]}